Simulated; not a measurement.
{"formula": "Sr2InOsO6", "space_group": "P2_1/c", "property": "lattice thermal conductivity", "of": {"temperature_K": 300}, "method": {"name": "the phonons' Boltzmann equation with three-phonon, four-phonon and isotope scattering but none by spins, and wave-like tunnelling between branches, on forces from r²SCAN", "program": "The DFT code, phono3py 4.13 and FourPhonon 1.3, with our own scripts for the force constants", "known_error": "In our test of r²SCAN near 300 K on 44 crystals that are bonded in three dimensions, it lay typically 13% above single crystals' measured values and 50% above polycrystals', and one in ten was off by a factor of 2. None of those was a metal or a magnet, or held hydrogen."}, "notes": ["The crystal is taken as perfectly ordered, and any mixing of its elements on one kind of site, as in a solid solution, would usually lower the conductivity, and greatly if their masses differ widely.", "The conductivity is a mean over directions, for the perfect lattice as it is at 0 K, whether or not that survives to this temperature.", "The force constants were fitted to the forces in 36 randomly displaced supercells, with Born charges found by perturbation theory with PBEsol+U, on the crystal as relaxed in that, with a U of 2.5 eV on Os.", "The strongest bonds set the cubic forces' share, which says little of a loosely held atom.", "The carriers' medians are weighted by the heat that each mode carries, and that of the free path needn't be the product of the other two. These medians follow whichever modes still carry the heat, so more scattering can raise them.", "Branches are counted from the lowest at each wavevector.", "The phonons' mesh has 405 wavevectors, and a listed mode's share of the heat is that of all its equivalent wavevectors together. The modes nearest Γ also stand for the longer waves that the mesh misses, so their shares, and those of the lowest frequencies, depend on the mesh.", "Tunnelling between branches is in the conductivity, and is left out of the shares of the heat and of the medians.", "The heat capacity and the diffusivity too are the vibrations' alone.", "Wavevectors q are in the reciprocal axes of the conventional cell.", "The values leave out spin–orbit coupling.", "The remaining notes are on the crystal's structure and ground state.", "With spin–orbit coupling a gap in r²SCAN is usually too narrow, so it needn't be nearer the real one than the gap without.", "The magnetic orders were compared without spin–orbit coupling, which is strong on Os, and can change which is lowest.", "r²SCAN can choose the wrong magnetic order, or give one to a crystal that really has none."], "caution": "The crystal's structure or ground state is in some doubt; see the notes after the results.", "structure": {"cell": {"a": 5.701, "b": 5.718, "c": 9.858, "beta": 125.16}, "sites": [["Sr", "4e", 0.2566, 0.0318, 0.7502], ["In", "2a", 0, 0, 0], ["Os", "2d", 0.5, 0, 0.5], ["O", "4e", 0.1914, 0.0145, 0.2614], ["O", "4e", 0.263, 0.7049, 0.0361], ["O", "4e", 0.3348, 0.226, 0.0376]], "relaxed_in": "r²SCAN", "starting_structure": "a calculated one from the Materials Project"}, "values": {"conductivity_W_per_m_K": 4.1, "conductivity_by_axis_W_per_m_K": {"a": 4.1, "b": 4.0, "c": 4.2}, "principal_conductivities_W_per_m_K": [4.0, 4.1, 4.3], "isotopically_pure_conductivity_W_per_m_K": 4.1, "conductivity_in_100_nm_grains_W_per_m_K": 3.0, "conductivity_by_axis_within_one_100_nm_grain_W_per_m_K": {"a": 3.0, "b": 2.9, "c": 3.1}, "frequency_below_which_heat_is_carried_in_100_nm_grains_cm-1": {"50%": 75, "90%": 345}, "percent_of_heat_by_the_lowest_three_branches_in_100_nm_grains": 57, "lattice_thermal_diffusivity_mm2_per_s": 1.6, "isochoric_heat_capacity_MJ_per_m3_K": 2.57, "heat_carriers": {"median_free_path_nm": 29, "median_speed_km_per_s": 2.8, "median_lifetime_ps": 8.7, "percent_of_heat_capacity_that_carries_half_the_heat": 0.64}, "frequency_below_which_heat_is_carried_cm-1": {"50%": 60, "90%": 200}, "percent_of_heat_by_frequency_cm-1": {"0 to 100": 74, "100 to 200": 16, "200 to 300": 2, "300 to 400": 2, "400 to 500": 1, "500 to 600": 5, "over 600": 1}, "percent_of_heat_by_branch": {"1": 21, "2": 20, "3": 27, "4": 2, "5": 3, "6": 1, "7 to 60": 26}, "modes_that_carry_the_most_heat": [{"branch": 3, "at": "q = (0, 1/9, 0)", "equivalent_wavevectors": 2, "frequency_cm-1": 37, "speed_km_per_s": 5.6, "lifetime_ps": 36, "percent_of_heat": 3.9}, {"branch": 3, "at": "q = (1/9, 0, 0)", "equivalent_wavevectors": 2, "frequency_cm-1": 47, "speed_km_per_s": 5.7, "lifetime_ps": 29, "percent_of_heat": 3.9}, {"branch": 3, "at": "q = (1/9, 0, −1/5)", "equivalent_wavevectors": 2, "frequency_cm-1": 44, "speed_km_per_s": 5.7, "lifetime_ps": 29, "percent_of_heat": 3.7}, {"branch": 3, "at": "q = (0, 1/9, 1/5)", "equivalent_wavevectors": 4, "frequency_cm-1": 62, "speed_km_per_s": 5.6, "lifetime_ps": 15, "percent_of_heat": 3.2}, {"branch": 3, "at": "q = (1/9, 1/9, −1/5)", "equivalent_wavevectors": 4, "frequency_cm-1": 58, "speed_km_per_s": 5.6, "lifetime_ps": 13, "percent_of_heat": 2.6}, {"branch": 3, "at": "q = (1/9, 1/9, 0)", "equivalent_wavevectors": 4, "frequency_cm-1": 61, "speed_km_per_s": 5.6, "lifetime_ps": 11, "percent_of_heat": 2.3}, {"branch": 3, "at": "q = (0, 0, 1/5)", "equivalent_wavevectors": 2, "frequency_cm-1": 50, "speed_km_per_s": 5.9, "lifetime_ps": 16, "percent_of_heat": 2.2}, {"branch": 1, "at": "q = (1/9, 1/9, −1/5)", "equivalent_wavevectors": 4, "frequency_cm-1": 28, "speed_km_per_s": 2.8, "lifetime_ps": 36, "percent_of_heat": 1.8}], "heat_capacity_weighted_anharmonic_linewidth_percent_of_frequency": 2.8, "cubic_forces_at_classical_thermal_displacements_percent_of_harmonic": 16, "four_phonon_percent_of_heat_carrying_phonons_scattering": 9, "tunnelling_percent_of_conductivity": 11}, "ground_state": {"method": "r²SCAN", "program": "dft", "energy_above_hull_meV_per_atom": 0, "magnetic_order": "antiferromagnetic"}, "notes_on_the_results": {"notes": ["The direction of the lowest principal value lies along b.", "The forces are those of the antiferromagnetic state that was calculated, at 0 K. Its spins then have less symmetry than the crystal, so the fit averages the force constants over their domains, and misses the harmonic forces by 0.3%. Heat that the spins carry is left out, and so is their scattering of phonons. That scattering would lower the lattice's part, above all where the spins are disordered. In our test at 300 K, MnF₂, MnO and MnTe, and NiO and Fe₂O₃ with a U, came out at 0.7 to 1.4 times their measured conductivities, but Cr₂O₃ at 3.4 times.", "The conductivity would be 10% higher without four-phonon scattering, and 1% lower in the relaxation-time approximation.", "Our own correction for the longest sound waves, which phono3py's mesh samples poorly, gives 14% of the conductivity.", "The grains' walls are taken to scatter every phonon. The conductivity in grains includes 0.45 W/(m K) of tunnelling, which was calculated again with the walls' scattering added to the modes' widths. The values by axis within one grain include tunnelling.", "Tunnelling isn't calculated again for the mean values without four-phonon scattering and with one isotope of each element, but is held at 0.45 W/(m K).", "By the fitted force constants, the lowest optical mode at Γ is 90 cm⁻¹, with 49% of its kinetic energy on Sr, 26% on Os, 13% on In and 12% on O; and the lowest mode of the waves that double the cell, at q = (0, 0, 1/2), is 60 cm⁻¹, moving the atoms mostly along a, with 34% of its kinetic energy on Sr, 30% on Os, 20% on In and 16% on O. A mode can be low because its atoms are heavy, so these shares needn't show which atom is held most loosely.", "A separate calculation of its harmonic spectrum, by frozen waves, found no imaginary mode at its own wavevectors.", "The remaining notes are on the crystal's structure and ground state.", "Learned potentials relaxed some other structures of this formula and put them higher, and DFT didn't calculate them, so one may still be lower.", "The ground state's band edges weren't searched for again with spin–orbit coupling, so its gap with that may be too wide.", "Without a U, the gap in r²SCAN of a compound with moments on an open d shell can be several times too narrow."]}, "run_times": {"this_property": ["Drawing of randomly displaced supercells: 3 s on 4 vCPUs (AMD EPYC).", "r²SCAN single point, 40 runs (spin-polarised): from 23 s (160 atoms, 2 k-points) to 3.6 min (200 atoms, 2×2×2 k-mesh) on 16 vCPUs (AMD EPYC), summing to 50 min.", "PBEsol+U single point, 2 runs (40 atoms, spin-polarised): 17 s (16 k-points) and 40 s (90 k-points) on 16 vCPUs (AMD EPYC).", "PBEsol+U relaxation (40 atoms, 16 k-points, spin-polarised, 5 steps): 26 s on 16 vCPUs (AMD EPYC).", "PBEsol+U single point with band energies, 2 runs (40 atoms, 90 k-points, spin-polarised): 36 s (bands at 14 k-points) and 79 s (bands at 79 k-points) on 16 vCPUs (AMD EPYC).", "PBEsol+U DFPT permittivity and Born charges with their ground state (40 atoms, 48 k-points, further k-points of its own for the field's response, spin-polarised): 3.2 min on 16 vCPUs (AMD EPYC).", "phono3py and FourPhonon, phonon Boltzmann transport with three-phonon scattering and randomly sampled four-phonon processes, after a fit of force constants to given forces (20 atoms, 405 three-phonon q-points): 7.9 min on 16 vCPUs (AMD EPYC).", "Together these used 17 vCPU-hours."]}}